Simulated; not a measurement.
{"formula": "HoCuS2", "space_group": "Pnma", "property": "second-order optical susceptibility", "method": {"name": "the symmetry of the structure as r²SCAN relaxed it, within 0.03 Å", "program": "our DFT code", "known_error": "It is exact for that structure, but the relaxation can lose a weak distortion, and can't find one that the starting structure's symmetry forbids."}, "notes": ["The remaining notes are on the crystal's structure and ground state.", "Ho is calculated as trivalent, with its 4f electrons held in the core, so their moment and levels are left out. Its PAW file is pslibrary's, regenerated with an added f projector that was set by agreement with VASP.", "r²SCAN puts Cu's and Ag's filled d levels too high, so such a compound's gap is typically 0.6 to 1.1 eV too narrow, and can close."], "structure": {"cell": {"a": 13.345, "b": 3.925, "c": 6.225}, "sites": [["Ho", "4c", 0.1341, 0.25, 0.0007], ["Cu", "4c", 0.4562, 0.25, 0.1228], ["S", "4c", 0.2964, 0.25, 0.258], ["S", "4c", 0.4605, 0.25, 0.7453]], "relaxed_in": "r²SCAN", "starting_structure": "a calculated one from the Materials Project"}, "values": {"powder_d_pm_per_V": 0.0, "largest_d_with_pump_and_harmonic_polarised_alike_pm_per_V": 0.0}, "ground_state": {"method": "r²SCAN", "program": "our DFT code", "energy_above_hull_meV_per_atom": 0, "magnetic_order_without_4f_moments": "none"}, "notes_on_the_results": {"notes": ["It is zero, since the crystal has an inversion centre.", "The remaining notes are on the crystal's structure and ground state.", "The crystal's relaxation began in space group P2_12_12_1 with 16 atoms in the primitive cell, and ended within 0.03 Å of the higher symmetry of space group Pnma."]}}